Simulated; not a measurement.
{"formula": "LaMg4Ni2", "space_group": "Cmmm", "property": "plasma frequency and Fermi velocity", "method": {"name": "r²SCAN", "program": "The DFT code and BoltzTraP2 26.3.1", "known_error": "In our tests on 28 metals, its plasma frequencies missed the measured ones by 13% in the median and were mostly too high, most of all in the magnets Fe and FeSn, at 1.7 and 2.6 times the measured."}, "notes": ["BoltzTraP2 interpolated the bands from 1639 irreducible k-points. The sums over the Fermi surface are at 300 K, without spin–orbit coupling. The plasma frequency is Drude's, unscreened. All electrons are taken to have one mean free path λ, which isn't calculated. Correlations that make electrons heavier are left out."], "values": {"plasma_frequency_eV": 4.64, "rms_fermi_velocity_1e5_m_per_s": 5.31, "resistivity_times_mean_free_path_1e-16_ohm_m2": 12.8, "lowest_plasma_frequency_eV": 4.25, "highest_plasma_frequency_eV": 4.97, "resistivity_times_mean_free_path_along_best_axis_1e-16_ohm_m2": 11.5, "resistivity_times_mean_free_path_along_worst_axis_1e-16_ohm_m2": 15.0}, "structure": {"cell": {"a": 4.211, "b": 16.214, "c": 4.187}, "sites": [["La", "2a", 0, 0, 0], ["Mg", "4i", 0, 0.3255, 0], ["Mg", "4j", 0, 0.1746, 0.5], ["Ni", "4j", 0, 0.4283, 0.5]], "relaxed_in": "r²SCAN", "starting_structure": "a calculated one from the Alexandria database"}, "ground_state": {"method": "r²SCAN", "program": "dft", "energy_above_hull_meV_per_atom": 61, "magnetic_order": "none"}, "notes_on_the_results": {"notes": ["The plasma frequency is 4.97 eV along a, 4.66 along c and 4.25 along b, with a root mean square of 4.64. On their own k-mesh, these sums have 0.60 states per eV and atom at the Fermi level.", "The resistivity times λ is 11.5 × 10⁻¹⁶ Ω m² along a, 12.4 along c and 15.0 along b, with a harmonic mean of 12.8.", "The remaining notes are on the crystal's structure and ground state.", "Another structure of this formula, one from Alexandria in space group P4_2/mnm, lies 13 meV per atom below the crystal."]}, "run_times": {"this_property": ["r²SCAN single point with band energies (7 atoms, 320 k-points, bands at 102 k-points): 30 s on 4 vCPUs (Intel Xeon).", "r²SCAN single point with band energies, 6 runs (7 atoms, 320 k-points): from 6 s (bands at 320 k-points) to 38 s (bands at 1,639 k-points) on 16 vCPUs, summing to 1.7 min.", "BoltzTraP2, band interpolation and Boltzmann transport, 4 runs (7 atoms, 6 bands): from 6 s (102 irreducible k-points) to 29 s (1,639 irreducible k-points) on 4 vCPUs (AMD EPYC), summing to 49 s.", "Together these used 32 vCPU-minutes."]}}